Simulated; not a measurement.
{"material": "amorphous Sc₀.₉Al₀.₁O₁.₅ on GaN", "family": "amorphous insulators on GaN and silicon carbide", "design": {"channel": "GaN", "host": "Sc", "guest": "Al", "share": 0.1, "nitrogen": 0}, "what": "one periodic stack of amorphous Sc₀.₉Al₀.₁O₁.₅ and GaN(0001), with two interfaces", "formula": "Al5Ga120Sc41H18N120O78", "method": "Quenched from the melt with the learned potential PET-MAD, and partly relaxed in r²SCAN with the channel's inner planes held. The barriers use this stack's line-up, HSE06 edges for the channel, and dielectric-dependent PBE0 edges for the vibrating glass. The channel is two mirrored halves, whose backs are capped with hydrogen and face each other across a gap.", "check_against_measurements": {"summary": "Barriers for holes were compared with 18 photoemission values from three groups, mostly of simple oxides on GaN. A change of insulator within one group's values was 0.63 eV off, against 1.03 eV for predicting no change, but among the metal oxides alone it was hardly better than predicting no change. Barriers for electrons failed the same check (1.6 eV off, no better than no change), and oxynitrides, the interface's own dipole and the other properties are unchecked.", "properties": {"barrier for holes": {"bar": "missed, with an error in a change of 0.63 eV, where 0.5 was allowed and predicting no change gives 1.03", "least_change_taken_as_resolved": "0.65 eV"}}, "failed": {"barrier for electrons": "an error in a change of 1.63 eV, against a bar of 0.50 and 1.60 for predicting no change"}}, "known_limit": "Against 12 measured cases on GaN and SiC, ten of this method's conduction edges were within about 0.8 eV, as often high as low. MgO's was about 3 eV too low, and that of an oxide of Al and Ti 1.5 eV too high. So a change in the barrier for electrons between insulators was no better than predicting none.", "caveats": ["By our own rule, a cell is partly crystallised if its cations' strongest Bragg peak is over half a perfect crystal's. Glassy ones have 0.15 to 0.4 of it, and some lie between.", "The hybrid's gaps of these glasses can miss those of real films by about 2 eV either way. Silica's is 9.9 eV against a measured 8.9 (Afanas'ev and Stesmans, 2000), and MgO's barriers on GaN are 2.3 eV for holes and 0.1 for electrons, against a measured 1.2 and 2.8 (Supardan and colleagues, 2019)."], "quench_ps": 13.8, "partly_crystallised": false, "strongest_bragg_peak_of_the_cations": 0.478, "barriers_ev": {"electrons": 1.917, "holes": 0.889}, "r2scan_gap_at_one_k_point_ev": 2.099, "largest_force_left_ev_angstrom": 0.138, "structure_from_learned_potential": {"lattice_angstrom": [[9.567, 5.524, 0.0], [-9.567, 5.524, 0.0], [0.0, 0.0, 46.182]], "sites_fractional": [["Ga", 0.0034, 0.5046, 0.6048], ["Ga", 0.1705, 0.8353, 0.6112], ["Ga", 0.0014, 0.9993, 0.609], ["Ga", 0.169, 0.3341, 0.6072], ["Ga", 0.337, 0.6702, 0.6078], ["Ga", 0.3315, 0.1675, 0.6077], ["Ga", 0.5006, 0.5012, 0.6084], ["Ga", 0.671, 0.8362, 0.6079], ["Ga", 0.5013, 0.9995, 0.6091], ["Ga", 0.6652, 0.3352, 0.6053], ["Ga", 0.8356, 0.6681, 0.6094], ["Ga", 0.8336, 0.1652, 0.6053], ["N", 0.1715, 0.6723, 0.5939], ["N", 0.3344, 0.0005, 0.5951], ["N", 0.1656, 0.166, 0.5938], ["N", 0.3362, 0.5029, 0.5936], ["N", 0.5038, 0.8361, 0.5941], ["N", 0.4975, 0.3344, 0.5935], ["N", 0.6688, 0.6674, 0.5946], ["N", 0.8366, 0.9995, 0.5933], ["N", 0.6646, 0.1665, 0.5931], ["N", 0.8339, 0.5023, 0.5933], ["N", 0.0033, 0.8322, 0.5949], ["N", 0.002, 0.3348, 0.5932], ["Ga", 0.1682, 0.6688, 0.5515], ["Ga", 0.3332, 0.9994, 0.5523], ["Ga", 0.1661, 0.1661, 0.5515], ["Ga", 0.334, 0.5006, 0.5515], ["Ga", 0.5007, 0.834, 0.5517], ["Ga", 0.499, 0.3335, 0.5512], ["Ga", 0.6672, 0.6666, 0.552], ["Ga", 0.8341, 0.9993, 0.5512], ["Ga", 0.6656, 0.1659, 0.5511], ["Ga", 0.8333, 0.501, 0.551], ["Ga", 0.0009, 0.833, 0.5524], ["Ga", 0.0007, 0.3334, 0.5509], ["N", 0.0, 0.5, 0.5375], ["N", 0.1667, 0.8333, 0.5375], ["N", 0.0, 0.0, 0.5375], ["N", 0.1667, 0.3333, 0.5375], ["N", 0.3333, 0.6667, 0.5375], ["N", 0.3333, 0.1667, 0.5375], ["N", 0.5, 0.5, 0.5375], ["N", 0.6667, 0.8333, 0.5375], ["N", 0.5, 0.0, 0.5375], ["N", 0.6667, 0.3333, 0.5375], ["N", 0.8333, 0.6667, 0.5375], ["N", 0.8333, 0.1667, 0.5375], ["Ga", 0.0, 0.5, 0.4951], ["Ga", 0.1667, 0.8333, 0.4951], ["Ga", 0.0, 0.0, 0.4951], ["Ga", 0.1667, 0.3333, 0.4951], ["Ga", 0.3333, 0.6667, 0.4951], ["Ga", 0.3333, 0.1667, 0.4951], ["Ga", 0.5, 0.5, 0.4951], ["Ga", 0.6667, 0.8333, 0.4951], ["Ga", 0.5, 0.0, 0.4951], ["Ga", 0.6667, 0.3333, 0.4951], ["Ga", 0.8333, 0.6667, 0.4951], ["Ga", 0.8333, 0.1667, 0.4951], ["N", 0.1667, 0.6667, 0.4812], ["N", 0.3333, 1.0, 0.4812], ["N", 0.1667, 0.1667, 0.4812], ["N", 0.3333, 0.5, 0.4812], ["N", 0.5, 0.8333, 0.4812], ["N", 0.5, 0.3333, 0.4812], ["N", 0.6667, 0.6667, 0.4812], ["N", 0.8333, 1.0, 0.4812], ["N", 0.6667, 0.1667, 0.4812], ["N", 0.8333, 0.5, 0.4812], ["N", 0.0, 0.8333, 0.4812], ["N", 1.0, 0.3333, 0.4812], ["Ga", 0.1667, 0.6667, 0.4388], ["Ga", 0.3333, 1.0, 0.4388], ["Ga", 0.1667, 0.1667, 0.4388], ["Ga", 0.3333, 0.5, 0.4388], ["Ga", 0.5, 0.8333, 0.4388], ["Ga", 0.5, 0.3333, 0.4388], ["Ga", 0.6667, 0.6667, 0.4388], ["Ga", 0.8333, 1.0, 0.4388], ["Ga", 0.6667, 0.1667, 0.4388], ["Ga", 0.8333, 0.5, 0.4388], ["Ga", 0.0, 0.8333, 0.4388], ["Ga", 1.0, 0.3333, 0.4388], ["N", 0.0, 0.5, 0.425], ["N", 0.1667, 0.8333, 0.425], ["N", 0.0, 0.0, 0.425], ["N", 0.1667, 0.3333, 0.425], ["N", 0.3333, 0.6667, 0.425], ["N", 0.3333, 0.1667, 0.425], ["N", 0.5, 0.5, 0.425], ["N", 0.6667, 0.8333, 0.425], ["N", 0.5, 0.0, 0.425], ["N", 0.6667, 0.3333, 0.425], ["N", 0.8333, 0.6667, 0.425], ["N", 0.8333, 0.1667, 0.425], ["Ga", 0.0, 0.5, 0.3826], ["Ga", 0.1667, 0.8333, 0.3826], ["Ga", 0.0, 0.0, 0.3826], ["Ga", 0.1667, 0.3333, 0.3826], ["Ga", 0.3333, 0.6667, 0.3826], ["Ga", 0.3333, 0.1667, 0.3826], ["Ga", 0.5, 0.5, 0.3826], ["Ga", 0.6667, 0.8333, 0.3826], ["Ga", 0.5, 0.0, 0.3826], ["Ga", 0.6667, 0.3333, 0.3826], ["Ga", 0.8333, 0.6667, 0.3826], ["Ga", 0.8333, 0.1667, 0.3826], ["N", 0.1667, 0.6667, 0.3687], ["N", 0.3333, 1.0, 0.3687], ["N", 0.1667, 0.1667, 0.3687], ["N", 0.3333, 0.5, 0.3687], ["N", 0.5, 0.8333, 0.3687], ["N", 0.5, 0.3333, 0.3687], ["N", 0.6667, 0.6667, 0.3687], ["N", 0.8333, 1.0, 0.3687], ["N", 0.6667, 0.1667, 0.3687], ["N", 0.8333, 0.5, 0.3687], ["N", 0.0, 0.8333, 0.3687], ["N", 1.0, 0.3333, 0.3687], ["H", 0.3333, 1.0, 0.3466], ["H", 0.1667, 0.1667, 0.3466], ["H", 0.3333, 0.5, 0.3466], ["H", 0.5, 0.8333, 0.3466], ["H", 0.6667, 0.6667, 0.3466], ["H", 0.6667, 0.1667, 0.3466], ["H", 0.8333, 0.5, 0.3466], ["H", 0.0, 0.8333, 0.3466], ["H", 1.0, 0.3333, 0.3466], ["Ga", 0.0001, 0.5009, 0.0006], ["Ga", 0.167, 0.8335, 1.0], ["Ga", 0.0016, 0.003, 0.0006], ["Ga", 0.1672, 0.3322, 0.0009], ["Ga", 0.3329, 0.6652, 0.0018], ["Ga", 0.3328, 0.1673, 0.0001], ["Ga", 0.5003, 0.4994, 0.0007], ["Ga", 0.6719, 0.8363, 0.0006], ["Ga", 0.4998, 0.0007, 0.0005], ["Ga", 0.6679, 0.3353, 0.0004], ["Ga", 0.8351, 0.6645, 0.9991], ["Ga", 0.834, 0.165, 0.9999], ["N", 0.1667, 0.6676, 0.0142], ["N", 0.3329, 0.0, 0.0138], ["N", 0.1675, 0.1669, 0.0146], ["N", 0.3332, 0.4991, 0.0146], ["N", 0.5014, 0.8337, 0.0138], ["N", 0.5003, 0.3324, 0.0142], ["N", 0.669, 0.667, 0.0131], ["N", 0.8362, 0.0023, 0.0147], ["N", 0.6679, 0.1672, 0.0133], ["N", 0.834, 0.4995, 0.0144], ["N", 0.0004, 0.8344, 0.0133], ["N", 0.9997, 0.3331, 0.0136], ["Ga", 0.1665, 0.6669, 0.0565], ["Ga", 0.3332, 0.0, 0.0562], ["Ga", 0.1669, 0.1666, 0.0565], ["Ga", 0.3333, 0.4996, 0.0566], ["Ga", 0.5005, 0.8336, 0.0563], ["Ga", 0.5, 0.333, 0.0563], ["Ga", 0.6674, 0.6667, 0.0559], ["Ga", 0.834, 0.0006, 0.0566], ["Ga", 0.6672, 0.1669, 0.056], ["Ga", 0.8334, 0.5001, 0.0564], ["Ga", 1.0, 0.8334, 0.0559], ["Ga", 0.9999, 0.3332, 0.0561], ["N", 0.0, 0.5, 0.0701], ["N", 0.1667, 0.8333, 0.0701], ["N", 0.0, 0.0, 0.0701], ["N", 0.1667, 0.3333, 0.0701], ["N", 0.3333, 0.6667, 0.0701], ["N", 0.3333, 0.1667, 0.0701], ["N", 0.5, 0.5, 0.0701], ["N", 0.6667, 0.8333, 0.0701], ["N", 0.5, 0.0, 0.0701], ["N", 0.6667, 0.3333, 0.0701], ["N", 0.8333, 0.6667, 0.0701], ["N", 0.8333, 0.1667, 0.0701], ["Ga", 0.0, 0.5, 0.1125], ["Ga", 0.1667, 0.8333, 0.1125], ["Ga", 0.0, 0.0, 0.1125], ["Ga", 0.1667, 0.3333, 0.1125], ["Ga", 0.3333, 0.6667, 0.1125], ["Ga", 0.3333, 0.1667, 0.1125], ["Ga", 0.5, 0.5, 0.1125], ["Ga", 0.6667, 0.8333, 0.1125], ["Ga", 0.5, 0.0, 0.1125], ["Ga", 0.6667, 0.3333, 0.1125], ["Ga", 0.8333, 0.6667, 0.1125], ["Ga", 0.8333, 0.1667, 0.1125], ["N", 0.1667, 0.6667, 0.1263], ["N", 0.3333, 1.0, 0.1263], ["N", 0.1667, 0.1667, 0.1263], ["N", 0.3333, 0.5, 0.1263], ["N", 0.5, 0.8333, 0.1263], ["N", 0.5, 0.3333, 0.1263], ["N", 0.6667, 0.6667, 0.1263], ["N", 0.8333, 1.0, 0.1263], ["N", 0.6667, 0.1667, 0.1263], ["N", 0.8333, 0.5, 0.1263], ["N", 0.0, 0.8333, 0.1263], ["N", 1.0, 0.3333, 0.1263], ["Ga", 0.1667, 0.6667, 0.1687], ["Ga", 0.3333, 1.0, 0.1687], ["Ga", 0.1667, 0.1667, 0.1687], ["Ga", 0.3333, 0.5, 0.1687], ["Ga", 0.5, 0.8333, 0.1687], ["Ga", 0.5, 0.3333, 0.1687], ["Ga", 0.6667, 0.6667, 0.1687], ["Ga", 0.8333, 1.0, 0.1687], ["Ga", 0.6667, 0.1667, 0.1687], ["Ga", 0.8333, 0.5, 0.1687], ["Ga", 0.0, 0.8333, 0.1687], ["Ga", 1.0, 0.3333, 0.1687], ["N", 0.0, 0.5, 0.1826], ["N", 0.1667, 0.8333, 0.1826], ["N", 0.0, 0.0, 0.1826], ["N", 0.1667, 0.3333, 0.1826], ["N", 0.3333, 0.6667, 0.1826], ["N", 0.3333, 0.1667, 0.1826], ["N", 0.5, 0.5, 0.1826], ["N", 0.6667, 0.8333, 0.1826], ["N", 0.5, 0.0, 0.1826], ["N", 0.6667, 0.3333, 0.1826], ["N", 0.8333, 0.6667, 0.1826], ["N", 0.8333, 0.1667, 0.1826], ["Ga", 0.0, 0.5, 0.225], ["Ga", 0.1667, 0.8333, 0.225], ["Ga", 0.0, 0.0, 0.225], ["Ga", 0.1667, 0.3333, 0.225], ["Ga", 0.3333, 0.6667, 0.225], ["Ga", 0.3333, 0.1667, 0.225], ["Ga", 0.5, 0.5, 0.225], ["Ga", 0.6667, 0.8333, 0.225], ["Ga", 0.5, 0.0, 0.225], ["Ga", 0.6667, 0.3333, 0.225], ["Ga", 0.8333, 0.6667, 0.225], ["Ga", 0.8333, 0.1667, 0.225], ["N", 0.1667, 0.6667, 0.2388], ["N", 0.3333, 1.0, 0.2388], ["N", 0.1667, 0.1667, 0.2388], ["N", 0.3333, 0.5, 0.2388], ["N", 0.5, 0.8333, 0.2388], ["N", 0.5, 0.3333, 0.2388], ["N", 0.6667, 0.6667, 0.2388], ["N", 0.8333, 1.0, 0.2388], ["N", 0.6667, 0.1667, 0.2388], ["N", 0.8333, 0.5, 0.2388], ["N", 0.0, 0.8333, 0.2388], ["N", 1.0, 0.3333, 0.2388], ["H", 0.3333, 1.0, 0.2609], ["H", 0.1667, 0.1667, 0.2609], ["H", 0.3333, 0.5, 0.2609], ["H", 0.5, 0.8333, 0.2609], ["H", 0.6667, 0.6667, 0.2609], ["H", 0.6667, 0.1667, 0.2609], ["H", 0.8333, 0.5, 0.2609], ["H", 0.0, 0.8333, 0.2609], ["H", 1.0, 0.3333, 0.2609], ["Sc", 0.4496, 0.2018, 0.7311], ["Sc", 0.3189, 0.6451, 0.88], ["O", 0.9817, 0.3398, 0.693], ["O", 0.4309, 0.0683, 0.7658], ["Al", 0.7314, 0.7975, 0.8399], ["Sc", 0.0649, 0.4649, 0.8332], ["O", 0.6142, 0.2498, 0.8067], ["O", 0.8409, 0.8619, 0.9178], ["O", 0.6767, 0.8422, 0.6484], ["O", 0.3405, 0.6713, 0.648], ["Sc", 0.4218, 0.2074, 0.7955], ["O", 0.0727, 0.829, 0.8417], ["O", 0.8611, 0.6577, 0.96], ["O", 0.6656, 0.6755, 0.6957], ["O", 0.0062, 0.5105, 0.6452], ["O", 0.3405, 0.8117, 0.9144], ["Sc", 0.1615, 0.0066, 0.6752], ["O", 0.3209, 0.4755, 0.8645], ["O", 0.0057, 0.5038, 0.9602], ["Sc", 0.6855, 0.0128, 0.6734], ["O", 0.7912, 0.879, 0.7592], ["O", 0.8557, 0.1926, 0.7478], ["O", 0.8169, 0.1631, 0.6445], ["O", 0.1617, 0.6422, 0.6947], ["Sc", 0.505, 0.3445, 0.9348], ["Sc", 0.0057, 0.6714, 0.6758], ["O", 0.8345, 0.6639, 0.6501], ["Sc", 0.8828, 0.0514, 0.78], ["Sc", 0.332, 0.9983, 0.9331], ["Sc", 0.1577, 0.2919, 0.8812], ["Sc", 0.8353, 0.1025, 0.8452], ["O", 0.6662, 0.0008, 0.9167], ["O", 0.4895, 0.6675, 0.9113], ["Sc", 0.6895, 0.3117, 0.845], ["O", 0.2185, 0.4999, 0.8047], ["Al", 0.8347, 0.0042, 0.9374], ["O", 0.3319, 0.5155, 0.6945], ["Sc", 0.8454, 0.8473, 0.6765], ["O", 0.4958, 0.1726, 0.915], ["O", 0.6803, 0.5105, 0.9164], ["O", 0.5222, 0.3299, 0.8588], ["O", 0.1773, 0.8379, 0.6522], ["O", 0.7643, 0.6841, 0.863], ["Sc", 0.6691, 0.1774, 0.9337], ["Sc", 0.8372, 0.3362, 0.6622], ["O", 0.32, 0.1641, 0.96], ["O", 0.6926, 0.149, 0.8622], ["O", 0.0898, 0.1416, 0.7914], ["O", 0.8834, 0.4789, 0.8411], ["Al", 0.3975, 0.8956, 0.7632], ["O", 0.1698, 0.0133, 0.9173], ["O", 0.1683, 0.1422, 0.861], ["O", 0.1558, 0.3804, 0.7433], ["O", 0.0036, 0.9831, 0.6484], ["O", 0.3311, 0.171, 0.6484], ["Sc", 0.6701, 0.5086, 0.6763], ["Sc", 0.4059, 0.6763, 0.8016], ["O", 0.3583, 0.2641, 0.7581], ["Sc", 0.3371, 0.8409, 0.689], ["O", 0.0098, 0.2908, 0.8554], ["O", 0.1723, 0.4968, 0.9136], ["O", 0.4818, 0.4826, 0.9611], ["Sc", 0.8131, 0.3233, 0.7224], ["Sc", 0.1603, 0.6639, 0.9353], ["Sc", 0.9594, 0.6585, 0.864], ["O", 0.523, 0.8379, 0.6969], ["O", 0.4215, 0.789, 0.8507], ["Sc", 0.2373, 0.3351, 0.7777], ["O", 0.5053, 0.5036, 0.6492], ["Sc", 0.5024, 0.1696, 0.6681], ["O", 0.5004, 0.3296, 0.6943], ["Sc", 0.2763, 0.8569, 0.8369], ["Sc", 0.3252, 0.3344, 0.6747], ["O", 0.6639, 0.3415, 0.6458], ["Sc", 0.5092, 0.8314, 0.9399], ["Sc", 0.2726, 0.5816, 0.7306], ["O", 0.5032, 0.0011, 0.6499], ["O", 0.687, 0.868, 0.9614], ["Sc", 0.3524, 0.1457, 0.8701], ["O", 0.4388, 0.6515, 0.7589], ["O", 0.6711, 0.3457, 0.96], ["O", 0.3831, 0.9884, 0.8705], ["O", 0.1697, 0.8314, 0.959], ["O", 0.8352, 0.0067, 0.6983], ["O", 0.2997, 0.0606, 0.8243], ["O", 0.0031, 0.0161, 0.9599], ["Sc", 0.5554, 0.9587, 0.876], ["O", 0.3853, 0.3644, 0.8094], ["O", 0.8348, 0.3561, 0.9189], ["Sc", 0.6655, 0.1512, 0.7746], ["O", 0.1894, 0.3509, 0.6467], ["O", 0.3555, 0.0351, 0.6983], ["O", 0.8785, 0.9443, 0.8233], ["O", 0.6551, 0.289, 0.7463], ["O", 0.9842, 0.6611, 0.9117], ["O", 0.7959, 0.1367, 0.806], ["Sc", 0.0943, 0.0186, 0.8262], ["Sc", 0.3346, 0.4936, 0.9379], ["O", 0.7012, 0.9075, 0.8632], ["O", 0.8365, 0.1598, 0.9588], ["Sc", 0.9963, 0.8384, 0.9349], ["O", 0.3333, 0.8131, 0.7974], ["O", 0.5792, 0.9449, 0.7628], ["O", 0.3321, 0.6598, 0.9613], ["O", 0.3081, 0.3109, 0.9153], ["O", 0.834, 0.4859, 0.6938], ["O", 0.0062, 0.8349, 0.6949], ["Sc", 0.5078, 0.6752, 0.6712], ["Al", 0.8283, 0.509, 0.9352], ["O", 0.1478, 0.6376, 0.8583], ["Sc", 0.623, 0.8173, 0.7383], ["Sc", 0.4784, 0.4774, 0.8416], ["Sc", 0.6857, 0.6861, 0.9027], ["O", 0.5731, 0.6724, 0.8229], ["O", 0.0141, 0.1715, 0.9165], ["Sc", 0.1676, 0.5012, 0.6674], ["Sc", 0.0098, 0.2016, 0.7143], ["Al", 0.1638, 0.1609, 0.9382], ["O", 0.1699, 0.1766, 0.6976], ["Sc", 0.9946, 0.334, 0.9352], ["O", 0.6827, 0.188, 0.6916], ["O", 0.4964, 0.0026, 0.96], ["O", 0.3126, 0.7923, 0.7337], ["O", 0.1649, 0.3231, 0.9606]]}, "structure_after_r2scan": {"lattice_angstrom": [[9.567, 5.524, 0.0], [-9.567, 5.524, 0.0], [0.0, 0.0, 46.182]], "sites_fractional": [["Ga", 0.0028, 0.5039, 0.6048], ["Ga", 0.1697, 0.8346, 0.6111], ["Ga", 0.0008, 0.9984, 0.6088], ["Ga", 0.1686, 0.3339, 0.607], ["Ga", 0.3366, 0.6697, 0.608], ["Ga", 0.3311, 0.167, 0.6076], ["Ga", 0.5, 0.5008, 0.6084], ["Ga", 0.6701, 0.8355, 0.608], ["Ga", 0.5008, 0.9993, 0.609], ["Ga", 0.6646, 0.3345, 0.6054], ["Ga", 0.8352, 0.6674, 0.6093], ["Ga", 0.833, 0.165, 0.6051], ["N", 0.1712, 0.6717, 0.5939], ["N", 0.3339, 0.0001, 0.595], ["N", 0.1653, 0.1656, 0.5938], ["N", 0.3359, 0.5028, 0.5935], ["N", 0.5033, 0.8357, 0.5942], ["N", 0.4972, 0.3341, 0.5935], ["N", 0.6685, 0.6672, 0.5946], ["N", 0.8359, 0.999, 0.5934], ["N", 0.664, 0.1662, 0.593], ["N", 0.8334, 0.5017, 0.5933], ["N", 0.0029, 0.8315, 0.5947], ["N", 0.0017, 0.3346, 0.5931], ["Ga", 0.1683, 0.6688, 0.5516], ["Ga", 0.3331, 0.9994, 0.5523], ["Ga", 0.1661, 0.1661, 0.5516], ["Ga", 0.3341, 0.5008, 0.5516], ["Ga", 0.5006, 0.834, 0.5518], ["Ga", 0.4989, 0.3336, 0.5513], ["Ga", 0.6671, 0.6667, 0.5521], ["Ga", 0.834, 0.9992, 0.5513], ["Ga", 0.6654, 0.1659, 0.5511], ["Ga", 0.8332, 0.501, 0.5511], ["Ga", 0.0008, 0.8328, 0.5524], ["Ga", 0.0007, 0.3334, 0.551], ["N", 0.0, 0.5, 0.5375], ["N", 0.1667, 0.8333, 0.5375], ["N", 0.0, 0.0, 0.5375], ["N", 0.1667, 0.3333, 0.5375], ["N", 0.3333, 0.6667, 0.5375], ["N", 0.3333, 0.1667, 0.5375], ["N", 0.5, 0.5, 0.5375], ["N", 0.6667, 0.8333, 0.5375], ["N", 0.5, 0.0, 0.5375], ["N", 0.6667, 0.3333, 0.5375], ["N", 0.8333, 0.6667, 0.5375], ["N", 0.8333, 0.1667, 0.5375], ["Ga", 0.0, 0.5, 0.4951], ["Ga", 0.1667, 0.8333, 0.4951], ["Ga", 0.0, 0.0, 0.4951], ["Ga", 0.1667, 0.3333, 0.4951], ["Ga", 0.3333, 0.6667, 0.4951], ["Ga", 0.3333, 0.1667, 0.4951], ["Ga", 0.5, 0.5, 0.4951], ["Ga", 0.6667, 0.8333, 0.4951], ["Ga", 0.5, 0.0, 0.4951], ["Ga", 0.6667, 0.3333, 0.4951], ["Ga", 0.8333, 0.6667, 0.4951], ["Ga", 0.8333, 0.1667, 0.4951], ["N", 0.1667, 0.6667, 0.4812], ["N", 0.3333, 1.0, 0.4812], ["N", 0.1667, 0.1667, 0.4812], ["N", 0.3333, 0.5, 0.4812], ["N", 0.5, 0.8333, 0.4812], ["N", 0.5, 0.3333, 0.4812], ["N", 0.6667, 0.6667, 0.4812], ["N", 0.8333, 1.0, 0.4812], ["N", 0.6667, 0.1667, 0.4812], ["N", 0.8333, 0.5, 0.4812], ["N", 0.0, 0.8333, 0.4812], ["N", 1.0, 0.3333, 0.4812], ["Ga", 0.1667, 0.6667, 0.4388], ["Ga", 0.3333, 1.0, 0.4388], ["Ga", 0.1667, 0.1667, 0.4388], ["Ga", 0.3333, 0.5, 0.4388], ["Ga", 0.5, 0.8333, 0.4388], ["Ga", 0.5, 0.3333, 0.4388], ["Ga", 0.6667, 0.6667, 0.4388], ["Ga", 0.8333, 1.0, 0.4388], ["Ga", 0.6667, 0.1667, 0.4388], ["Ga", 0.8333, 0.5, 0.4388], ["Ga", 0.0, 0.8333, 0.4388], ["Ga", 1.0, 0.3333, 0.4388], ["N", 0.0, 0.5, 0.425], ["N", 0.1667, 0.8333, 0.425], ["N", 0.0, 0.0, 0.425], ["N", 0.1667, 0.3333, 0.425], ["N", 0.3333, 0.6667, 0.425], ["N", 0.3333, 0.1667, 0.425], ["N", 0.5, 0.5, 0.425], ["N", 0.6667, 0.8333, 0.425], ["N", 0.5, 0.0, 0.425], ["N", 0.6667, 0.3333, 0.425], ["N", 0.8333, 0.6667, 0.425], ["N", 0.8333, 0.1667, 0.425], ["Ga", 0.0, 0.5, 0.3826], ["Ga", 0.1667, 0.8333, 0.3826], ["Ga", 0.0, 0.0, 0.3826], ["Ga", 0.1667, 0.3333, 0.3826], ["Ga", 0.3333, 0.6667, 0.3826], ["Ga", 0.3333, 0.1667, 0.3826], ["Ga", 0.5, 0.5, 0.3826], ["Ga", 0.6667, 0.8333, 0.3826], ["Ga", 0.5, 0.0, 0.3826], ["Ga", 0.6667, 0.3333, 0.3826], ["Ga", 0.8333, 0.6667, 0.3826], ["Ga", 0.8333, 0.1667, 0.3826], ["N", 0.1667, 0.6667, 0.3687], ["N", 0.3333, 1.0, 0.3687], ["N", 0.1667, 0.1667, 0.3687], ["N", 0.3333, 0.5, 0.3687], ["N", 0.5, 0.8333, 0.3687], ["N", 0.5, 0.3333, 0.3687], ["N", 0.6667, 0.6667, 0.3687], ["N", 0.8333, 1.0, 0.3687], ["N", 0.6667, 0.1667, 0.3687], ["N", 0.8333, 0.5, 0.3687], ["N", 0.0, 0.8333, 0.3687], ["N", 1.0, 0.3333, 0.3687], ["H", 0.3333, 1.0, 0.3466], ["H", 0.1667, 0.1667, 0.3466], ["H", 0.3333, 0.5, 0.3466], ["H", 0.5, 0.8333, 0.3466], ["H", 0.6667, 0.6667, 0.3466], ["H", 0.6667, 0.1667, 0.3466], ["H", 0.8333, 0.5, 0.3466], ["H", 0.0, 0.8333, 0.3466], ["H", 1.0, 0.3333, 0.3466], ["Ga", 0.9982, 0.4999, 0.0008], ["Ga", 0.1651, 0.8332, 0.9994], ["Ga", 0.9993, 0.0017, 0.0003], ["Ga", 0.1647, 0.3307, 0.0005], ["Ga", 0.3304, 0.6639, 0.0014], ["Ga", 0.3303, 0.1662, 0.9995], ["Ga", 0.4975, 0.4979, 0.0], ["Ga", 0.6697, 0.8353, 0.0001], ["Ga", 0.4968, 0.9994, 0.9999], ["Ga", 0.6654, 0.335, 0.0], ["Ga", 0.8327, 0.6632, 0.9989], ["Ga", 0.8312, 0.1637, 0.9998], ["N", 0.1651, 0.6675, 0.014], ["N", 0.3308, 0.9994, 0.0135], ["N", 0.1656, 0.1659, 0.0144], ["N", 0.331, 0.4979, 0.0143], ["N", 0.4994, 0.8328, 0.0135], ["N", 0.4979, 0.3315, 0.0139], ["N", 0.6664, 0.6657, 0.0128], ["N", 0.834, 0.0011, 0.0145], ["N", 0.6653, 0.1663, 0.0131], ["N", 0.832, 0.4986, 0.0143], ["N", 0.9985, 0.8333, 0.0131], ["N", 0.9976, 0.3317, 0.0136], ["Ga", 0.1664, 0.6672, 0.0563], ["Ga", 0.3329, 0.0, 0.0559], ["Ga", 0.1667, 0.1666, 0.0563], ["Ga", 0.3331, 0.4995, 0.0564], ["Ga", 0.5002, 0.8336, 0.056], ["Ga", 0.4996, 0.3329, 0.0561], ["Ga", 0.6669, 0.6665, 0.0556], ["Ga", 0.8337, 0.0004, 0.0564], ["Ga", 0.6666, 0.1668, 0.0558], ["Ga", 0.833, 0.5, 0.0563], ["Ga", 0.9998, 0.8333, 0.0557], ["Ga", 0.9997, 0.333, 0.056], ["N", 0.0, 0.5, 0.0701], ["N", 0.1667, 0.8333, 0.0701], ["N", 0.0, 0.0, 0.0701], ["N", 0.1667, 0.3333, 0.0701], ["N", 0.3333, 0.6667, 0.0701], ["N", 0.3333, 0.1667, 0.0701], ["N", 0.5, 0.5, 0.0701], ["N", 0.6667, 0.8333, 0.0701], ["N", 0.5, 0.0, 0.0701], ["N", 0.6667, 0.3333, 0.0701], ["N", 0.8333, 0.6667, 0.0701], ["N", 0.8333, 0.1667, 0.0701], ["Ga", 0.0, 0.5, 0.1125], ["Ga", 0.1667, 0.8333, 0.1125], ["Ga", 0.0, 0.0, 0.1125], ["Ga", 0.1667, 0.3333, 0.1125], ["Ga", 0.3333, 0.6667, 0.1125], ["Ga", 0.3333, 0.1667, 0.1125], ["Ga", 0.5, 0.5, 0.1125], ["Ga", 0.6667, 0.8333, 0.1125], ["Ga", 0.5, 0.0, 0.1125], ["Ga", 0.6667, 0.3333, 0.1125], ["Ga", 0.8333, 0.6667, 0.1125], ["Ga", 0.8333, 0.1667, 0.1125], ["N", 0.1667, 0.6667, 0.1263], ["N", 0.3333, 1.0, 0.1263], ["N", 0.1667, 0.1667, 0.1263], ["N", 0.3333, 0.5, 0.1263], ["N", 0.5, 0.8333, 0.1263], ["N", 0.5, 0.3333, 0.1263], ["N", 0.6667, 0.6667, 0.1263], ["N", 0.8333, 1.0, 0.1263], ["N", 0.6667, 0.1667, 0.1263], ["N", 0.8333, 0.5, 0.1263], ["N", 0.0, 0.8333, 0.1263], ["N", 1.0, 0.3333, 0.1263], ["Ga", 0.1667, 0.6667, 0.1687], ["Ga", 0.3333, 1.0, 0.1687], ["Ga", 0.1667, 0.1667, 0.1687], ["Ga", 0.3333, 0.5, 0.1687], ["Ga", 0.5, 0.8333, 0.1687], ["Ga", 0.5, 0.3333, 0.1687], ["Ga", 0.6667, 0.6667, 0.1687], ["Ga", 0.8333, 1.0, 0.1687], ["Ga", 0.6667, 0.1667, 0.1687], ["Ga", 0.8333, 0.5, 0.1687], ["Ga", 0.0, 0.8333, 0.1687], ["Ga", 1.0, 0.3333, 0.1687], ["N", 0.0, 0.5, 0.1826], ["N", 0.1667, 0.8333, 0.1826], ["N", 0.0, 0.0, 0.1826], ["N", 0.1667, 0.3333, 0.1826], ["N", 0.3333, 0.6667, 0.1826], ["N", 0.3333, 0.1667, 0.1826], ["N", 0.5, 0.5, 0.1826], ["N", 0.6667, 0.8333, 0.1826], ["N", 0.5, 0.0, 0.1826], ["N", 0.6667, 0.3333, 0.1826], ["N", 0.8333, 0.6667, 0.1826], ["N", 0.8333, 0.1667, 0.1826], ["Ga", 0.0, 0.5, 0.225], ["Ga", 0.1667, 0.8333, 0.225], ["Ga", 0.0, 0.0, 0.225], ["Ga", 0.1667, 0.3333, 0.225], ["Ga", 0.3333, 0.6667, 0.225], ["Ga", 0.3333, 0.1667, 0.225], ["Ga", 0.5, 0.5, 0.225], ["Ga", 0.6667, 0.8333, 0.225], ["Ga", 0.5, 0.0, 0.225], ["Ga", 0.6667, 0.3333, 0.225], ["Ga", 0.8333, 0.6667, 0.225], ["Ga", 0.8333, 0.1667, 0.225], ["N", 0.1667, 0.6667, 0.2388], ["N", 0.3333, 1.0, 0.2388], ["N", 0.1667, 0.1667, 0.2388], ["N", 0.3333, 0.5, 0.2388], ["N", 0.5, 0.8333, 0.2388], ["N", 0.5, 0.3333, 0.2388], ["N", 0.6667, 0.6667, 0.2388], ["N", 0.8333, 1.0, 0.2388], ["N", 0.6667, 0.1667, 0.2388], ["N", 0.8333, 0.5, 0.2388], ["N", 0.0, 0.8333, 0.2388], ["N", 1.0, 0.3333, 0.2388], ["H", 0.3333, 1.0, 0.2609], ["H", 0.1667, 0.1667, 0.2609], ["H", 0.3333, 0.5, 0.2609], ["H", 0.5, 0.8333, 0.2609], ["H", 0.6667, 0.6667, 0.2609], ["H", 0.6667, 0.1667, 0.2609], ["H", 0.8333, 0.5, 0.2609], ["H", 0.0, 0.8333, 0.2609], ["H", 1.0, 0.3333, 0.2609], ["Sc", 0.4334, 0.199, 0.7314], ["Sc", 0.3002, 0.6382, 0.8797], ["O", 0.9792, 0.3383, 0.693], ["O", 0.4067, 0.0626, 0.7659], ["Al", 0.7085, 0.7897, 0.8399], ["Sc", 0.0391, 0.455, 0.834], ["O", 0.5917, 0.2449, 0.807], ["O", 0.835, 0.8599, 0.9171], ["O", 0.6736, 0.8402, 0.6484], ["O", 0.3392, 0.6693, 0.6481], ["Sc", 0.3982, 0.1995, 0.796], ["O", 0.0479, 0.8188, 0.8414], ["O", 0.8544, 0.655, 0.9597], ["O", 0.6644, 0.6717, 0.6945], ["O", 0.0047, 0.5085, 0.6451], ["O", 0.3342, 0.8059, 0.9137], ["Sc", 0.1594, 0.0048, 0.6751], ["O", 0.2998, 0.4688, 0.8643], ["O", 0.0026, 0.5013, 0.9606], ["Sc", 0.6852, 0.0118, 0.6732], ["O", 0.7693, 0.8761, 0.7583], ["O", 0.8388, 0.1834, 0.748], ["O", 0.8147, 0.1627, 0.6442], ["O", 0.1592, 0.6402, 0.6947], ["Sc", 0.4967, 0.3391, 0.934], ["Sc", 0.0029, 0.669, 0.6758], ["O", 0.8337, 0.6612, 0.6498], ["Sc", 0.8637, 0.0466, 0.7798], ["Sc", 0.3256, 0.9924, 0.9309], ["Sc", 0.138, 0.2852, 0.8811], ["Sc", 0.8132, 0.0949, 0.8455], ["O", 0.6573, 0.9972, 0.9164], ["O", 0.4785, 0.6611, 0.911], ["Sc", 0.6651, 0.304, 0.8456], ["O", 0.1926, 0.491, 0.8055], ["Al", 0.8301, 0.0031, 0.9369], ["O", 0.3279, 0.5137, 0.6949], ["Sc", 0.8437, 0.8459, 0.6767], ["O", 0.4922, 0.1689, 0.9152], ["O", 0.6719, 0.5067, 0.9156], ["O", 0.4983, 0.3203, 0.8597], ["O", 0.1744, 0.8355, 0.6519], ["O", 0.7434, 0.6766, 0.8627], ["Sc", 0.6624, 0.1735, 0.9339], ["Sc", 0.836, 0.3346, 0.6627], ["O", 0.3139, 0.1617, 0.9595], ["O", 0.6667, 0.1384, 0.8615], ["O", 0.0715, 0.1321, 0.7908], ["O", 0.8602, 0.4705, 0.8416], ["Al", 0.3745, 0.8909, 0.7648], ["O", 0.1639, 0.0126, 0.9165], ["O", 0.1426, 0.1336, 0.8606], ["O", 0.1416, 0.3736, 0.7433], ["O", 0.002, 0.9798, 0.6479], ["O", 0.3299, 0.1696, 0.6482], ["Sc", 0.6678, 0.5057, 0.6763], ["Sc", 0.3787, 0.6699, 0.8036], ["O", 0.3446, 0.2653, 0.7586], ["Sc", 0.3352, 0.8394, 0.6895], ["O", 0.9875, 0.2828, 0.8564], ["O", 0.1615, 0.4924, 0.9137], ["O", 0.4742, 0.4784, 0.9606], ["Sc", 0.8016, 0.3158, 0.7228], ["Sc", 0.1518, 0.6597, 0.9355], ["Sc", 0.939, 0.6496, 0.8644], ["O", 0.5226, 0.8376, 0.6976], ["O", 0.3984, 0.783, 0.8497], ["Sc", 0.2192, 0.3304, 0.7787], ["O", 0.5027, 0.5022, 0.6491], ["Sc", 0.501, 0.1677, 0.6686], ["O", 0.496, 0.327, 0.6943], ["Sc", 0.2505, 0.8486, 0.8376], ["Sc", 0.3234, 0.3334, 0.6746], ["O", 0.6619, 0.3395, 0.6458], ["Sc", 0.5034, 0.8277, 0.9398], ["Sc", 0.2572, 0.5739, 0.7307], ["O", 0.502, 0.0003, 0.6497], ["O", 0.6827, 0.8652, 0.9608], ["Sc", 0.3249, 0.1355, 0.87], ["O", 0.4143, 0.6406, 0.761], ["O", 0.6653, 0.3454, 0.9597], ["O", 0.3543, 0.9772, 0.8728], ["O", 0.1648, 0.8301, 0.9584], ["O", 0.8419, 0.013, 0.6962], ["O", 0.2769, 0.0514, 0.8254], ["O", 0.9985, 0.0126, 0.9598], ["Sc", 0.5326, 0.9511, 0.8764], ["O", 0.362, 0.3546, 0.8108], ["O", 0.8283, 0.3543, 0.9192], ["Sc", 0.6483, 0.1476, 0.7759], ["O", 0.1882, 0.3503, 0.6464], ["O", 0.3518, 0.0328, 0.6982], ["O", 0.8545, 0.9375, 0.8231], ["O", 0.639, 0.2779, 0.7457], ["O", 0.9746, 0.6577, 0.9119], ["O", 0.7842, 0.1404, 0.8063], ["Sc", 0.07, 0.0086, 0.8259], ["Sc", 0.3276, 0.4896, 0.9372], ["O", 0.6769, 0.8981, 0.8631], ["O", 0.829, 0.1563, 0.9588], ["Sc", 0.9894, 0.8362, 0.9346], ["O", 0.2995, 0.802, 0.7975], ["O", 0.5555, 0.938, 0.7669], ["O", 0.3258, 0.6564, 0.961], ["O", 0.2976, 0.3058, 0.9146], ["O", 0.8308, 0.4823, 0.6938], ["O", 0.005, 0.8332, 0.6948], ["Sc", 0.5062, 0.6734, 0.6718], ["Al", 0.8179, 0.5059, 0.9349], ["O", 0.1261, 0.6299, 0.8588], ["Sc", 0.5912, 0.8106, 0.7413], ["Sc", 0.4594, 0.4704, 0.8423], ["Sc", 0.6748, 0.6837, 0.9028], ["O", 0.5498, 0.6642, 0.8233], ["O", 0.0021, 0.1653, 0.917], ["Sc", 0.1655, 0.4991, 0.6674], ["Sc", 0.0061, 0.1982, 0.7138], ["Al", 0.1579, 0.1583, 0.9382], ["O", 0.1692, 0.1758, 0.6974], ["Sc", 0.9867, 0.3316, 0.9358], ["O", 0.6804, 0.1851, 0.6911], ["O", 0.4888, 0.998, 0.9596], ["O", 0.31, 0.791, 0.7337], ["O", 0.1584, 0.3192, 0.9602]]}, "definitions": "The barrier for holes is the channel's valence edge less the insulator's, and that for electrons is the insulator's conduction edge less the channel's. By our own rule, the glass's valence edge passes over one filled level for every 20 anions, which in oxides usually puts it 0.2 to 0.7 eV under the highest, and with nitrogen can put it further. Its conduction edge passes over up to as many empty levels that are spread over fewer than ten atoms.", "run_times": ["r²SCAN and HSE06 on the channel's crystal (4 atoms): 11 s on 16 vCPUs (Intel Xeon).", "melt, quench and vibrations of the glass with PET-MAD, 6 runs (105 atoms): 1,690 to 1,758 s each on 4 vCPUs (AMD EPYC).", "r²SCAN relaxation of the glass in the DFT code, 6 runs (105 atoms): 90 to 302 s each on 16 vCPUs (AMD EPYC, Intel Xeon).", "levels of the glass in the DFT code, once with HSE06 and twice with dielectric-dependent PBE0, 6 runs (105 atoms): 228 to 776 s each on 16 vCPUs (AMD EPYC, Intel Xeon).", "melt and quench of the insulator on the channel with PET-MAD, 10 runs (292 atoms): 810 to 1,954 s each on 16 vCPUs (AMD EPYC, Intel Xeon).", "r²SCAN relaxation of the stack in the DFT code, 10 runs (382 atoms): 311 to 629 s each on 16 vCPUs (AMD EPYC, Intel Xeon)."]}